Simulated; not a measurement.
{"formula": "Rb2KV2F7", "space_group": "I4/mmm", "property": "Bader charges", "method": {"name": "r²SCAN+U (U = 1 eV on V), with Bader's analysis of the density", "program": "our DFT code", "known_error": "In our tests on over 100 crystals, our DFT code's and VASP's mean charges of an element differed by 0.01 e in the median, and by about 0.3 e at most, in perchlorates, where our DFT code's match a calculation with all the electrons."}, "notes": ["A Bader charge is not an oxidation state: in a salt it's usually smaller, and in an alloy it also counts how the atoms share the space.", "Our own script averages the atoms' charges, and gives any maximum of the density on a bond between two like atoms of a non-metal or metalloid to those atoms.", "The remaining notes are on the crystal's structure and ground state.", "In our tests on five chlorides and bromides, the gap in r²SCAN with a U was up to 1.5 eV too narrow. We have tested no fluoride, whose gap may be several eV too narrow.", "r²SCAN+U can choose the wrong magnetic order, or give one to a crystal that really has none."], "structure": {"cell": {"a": 4.159, "c": 22.058}, "sites": [["Rb", "4e", 0, 0, 0.1846], ["K", "2a", 0, 0, 0], ["V", "4e", 0, 0, 0.406], ["F", "2b", 0, 0, 0.5], ["F", "4e", 0, 0, 0.3115], ["F", "8g", 0, 0.5, 0.0918]], "relaxed_in": "r²SCAN+U (U = 1 eV on V)", "starting_structure": "a calculated one from the Alexandria database"}, "values": {"mean_charges_e": {"Rb": 0.89, "K": 0.9, "V": 1.61, "F": -0.84}, "mean_basin_volumes_Å3": {"Rb": 24.8, "K": 18.3, "V": 10.0, "F": 14.6}}, "ground_state": {"method": "r²SCAN+U", "program": "our DFT code", "energy_above_hull_meV_per_atom": 2, "magnetic_order": "antiferromagnetic"}, "run_times": {"this_property": ["Our DFT code, r²SCAN+U single point with Bader charges (24 atoms, 100 k-points, spin-polarised): 49 s on 16 vCPUs (Intel Xeon)."]}}